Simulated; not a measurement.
{"formula": "C15H8Cl2Fe2O7", "space_group": "P-1", "property": "orbital make-up of the electronic states", "method": {"name": "r²SCAN+rVV10, with Löwdin's projections of the states", "program": "our DFT code", "known_error": "In our tests on 61 crystals, our DFT code and VASP agreed within 0.05 eV on a centre and 1 point on a share nine times in ten, but another choice of orbitals often changes a share by 10 to 60% of itself, and typically moves a centre by 0.1 eV, or by 0.3 for an early metal's d and 0.7 for a metal's p."}, "notes": ["Our DFT code projects the states on free atoms' orbitals, made orthogonal by Löwdin's method, and our own script averages over energy, so counts and shares are approximate.", "A shell's centre is the mean energy of the middle 80% of its filled states, over all its element's atoms, and its marks are the means around their 10% and 90% points. Its count includes its share of the bonds, so a formally empty shell has one too.", "Energies are from the valence-band top, and states are counted down to −12 eV. A shell may have gaps between its marks, so its centre is a mean and needn't be a level. Weight in a distant band can pull a mark far out, and the centre too.", "The shares of the highest filled and the lowest empty state are means over any states that are degenerate with them. Those within 0.3 eV can differ, since a flatter band nearby can outweigh that state.", "The rest of the states lies in shells that aren't named, such as most elements' outer s, or in no orbital, as between the atoms. Most metals' empty p shells aren't projected on, so their neighbours' counts and shares take in part of that weight.", "The remaining notes are on the crystal's structure and ground state.", "In a crystal of molecules, the gap in r²SCAN+rVV10 was typically 35 to 45% narrower than by G₀W₀ in our tests."], "caution": "Some of these results are doubtful; see the notes after them.", "values": {"filled_shells": {"Fe 3d": {"electrons_per_atom": 6.8, "centre_eV": -1.69, "lower_mark_eV": -5.9, "upper_mark_eV": -0.4}, "H 1s": {"electrons_per_atom": 0.7, "centre_eV": -5.78, "lower_mark_eV": -10.1, "upper_mark_eV": -3.1}, "C 2p": {"electrons_per_atom": 2.5, "centre_eV": -5.16, "lower_mark_eV": -8.4, "upper_mark_eV": -1.3}, "O 2p": {"electrons_per_atom": 4.4, "centre_eV": -5.76, "lower_mark_eV": -8.6, "upper_mark_eV": -2.0}, "Cl 3p": {"electrons_per_atom": 5.0, "centre_eV": -3.31, "lower_mark_eV": -7.1, "upper_mark_eV": -1.6}}, "shares_within_0.3_eV_of_the_valence_band_top_percent": {"Fe 3d": 41, "C 2p": 34, "O 2p": 11, "Cl 3p": 5, "H 1s": 1, "the rest": 8}, "shares_within_0.3_eV_of_the_conduction_band_bottom_percent": {"C 2p": 51, "O 2p": 22, "Fe 3d": 17, "Cl 3p": 1, "the rest": 9}, "shares_of_the_highest_filled_state_percent": {"Fe 3d": 41, "C 2p": 34, "O 2p": 13, "Cl 3p": 4, "H 1s": 1, "the rest": 8}, "shares_of_the_lowest_empty_state_percent": {"C 2p": 51, "O 2p": 22, "Fe 3d": 17, "Cl 3p": 1, "the rest": 8}}, "structure": {"cell": {"a": 7.289, "b": 10.361, "c": 11.884, "alpha": 106.3, "beta": 107.64, "gamma": 89.44}, "sites": [["Fe", "2i", 0.0359, 0.4493, 0.2597], ["Fe", "2i", 0.3739, 0.0949, 0.7754], ["H", "2i", 0.0403, 0.2664, 0.0545], ["H", "2i", 0.0413, 0.2207, 0.6853], ["H", "2i", 0.1079, 0.0942, 0.5654], ["H", "2i", 0.2125, 0.7141, 0.955], ["H", "2i", 0.2716, 0.9352, 0.545], ["H", "2i", 0.3047, 0.3134, 0.1785], ["H", "2i", 0.4202, 0.3894, 0.3433], ["H", "2i", 0.4367, 0.8453, 0.6394], ["C", "2i", 0.0405, 0.7535, 0.7883], ["C", "2i", 0.0653, 0.711, 0.8969], ["C", "2i", 0.087, 0.0284, 0.7186], ["C", "2i", 0.1068, 0.127, 0.66], ["C", "2i", 0.1081, 0.5425, 0.1748], ["C", "2i", 0.1368, 0.5503, 0.4144], ["C", "2i", 0.1486, 0.2778, 0.2973], ["C", "2i", 0.1989, 0.4974, 0.7472], ["C", "2i", 0.201, 0.9169, 0.7061], ["C", "2i", 0.2154, 0.8114, 0.7724], ["C", "2i", 0.2882, 0.3465, 0.2694], ["C", "2i", 0.3279, 0.9172, 0.6343], ["C", "2i", 0.3555, 0.237, 0.8956], ["C", "2i", 0.4415, 0.9639, 0.1193], ["C", "2i", 0.4917, 0.8357, 0.2977], ["O", "2i", 0.158, 0.5978, 0.1169], ["O", "2i", 0.2082, 0.6112, 0.5156], ["O", "2i", 0.3225, -0.0003, 0.0492], ["O", "2i", 0.3487, 0.4612, 0.7504], ["O", "2i", 0.3362, 0.3293, 0.9699], ["O", "2i", 0.3724, 0.7733, 0.8151], ["O", "2i", 0.4098, 0.7966, 0.3516], ["Cl", "2i", 0.0536, 0.9469, 0.1838], ["Cl", "2i", 0.2064, 0.2498, 0.4417]], "relaxed_in": "r²SCAN+rVV10", "starting_structure": "a measured one from the Crystallography Open Database"}, "ground_state": {"method": "r²SCAN+rVV10", "program": "our DFT code", "energy_above_hull_meV_per_atom": 381, "magnetic_order": "none"}, "notes_on_the_results": {"notes": ["What a shell has below the lowest energy that is counted, as in the 2s bands of N, O and F, is left out, so its count can be short. That limit may run through a band here, so the marks and centres of H 1s may depend on it.", "The remaining notes are on the crystal's structure and ground state.", "Its volume ends 7% smaller than in the measured structure from which it began. The calculation leaves out thermal and zero-point expansion."]}, "run_times": {"this_property": ["Our DFT code, r²SCAN+rVV10 single point with density of states (68 atoms, 36 k-points, 240-point k-mesh for the density of states): 5.7 min on 16 vCPUs (Intel Xeon)."]}}